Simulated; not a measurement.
{"formula": "Ag", "space_group": "R-3m", "property": "optical response and colour of a metal", "method": {"name": "r²SCAN", "program": "dft", "known_error": "In our tests on 21 metals, its reflectance near 633 nm missed the measured one by 4 percentage points in the median, but by 19 to 28 in copper, TiN and AuAl₂, and in an earlier test by 38 in VN."}, "notes": ["The spectrum is that of independent particles, without local fields or spin–orbit coupling. The free electrons' damping isn't calculated, but taken as 0.1 eV. The transitions between bands are smeared by 0.1 eV, and their lifetimes, which would smooth peaks and dips, are left out.", "A reflectance is a flat surface's at normal incidence, and the colour is that of its mirror reflection in daylight. They and ε are means over polarisations. The film is free-standing and has that mean ε, and the sunlight is AM1.5G. The sphere is far smaller than the wavelength, and a value for a range is a mean over photon energy.", "r²SCAN puts the filled d bands of Ag too high, so any transitions from them begin too low, in a true metal by some tenths of an eV.", "The lowest plasmon is taken as the first energy at which ε₁ rises through zero with an ε₂ under 2, or under 5 if that zero is sharp. The strongest peak of energy loss can lie far higher."], "structure": {"cell": {"a": 2.897, "c": 21.42}, "sites": [["Ag", "3a", 0, 0, 0], ["Ag", "6c", 0, 0, 0.2223]], "relaxed_in": "r²SCAN", "starting_structure": "a calculated one from the Open Quantum Materials Database"}, "values": {"unscreened_plasma_energy_of_free_electrons_eV": 9.19, "polarisation_of_plasmon_and_onset": "none, as they are those of the mean ε", "lowest_plasmon_eV": 3.3, "interband_onset_eV": null, "width_of_clear_window_above_plasmon_eV": 0.0, "reflectance_percent": {"450 nm": 90, "550 nm": 93, "633 nm": 94, "650 nm": 94}, "permittivity_at_633_nm": {"ε1": -18, "ε2": 2.6}, "interband_ε2": {"0.5 eV": 0.78, "0.75 eV": 0.73, "1 eV": 1.1, "1.25 eV": 1.9, "1.5 eV": 3.0, "2 eV": 1.4, "3 eV": 0.39, "5 eV": 4.0}, "plasmonic_quality_−ε1/ε2_at_633_nm": 7.0, "colour_CIELAB": {"L*": 97, "a*": 0, "b*": 2, "C*": 2}, "sunlight_absorbed_by_an_opaque_piece_percent": 8, "daylight_through_a_10_nm_film_percent": 55, "width_of_hyperbolic_range_eV": 0.0, "absorption_of_a_small_sphere_in_water_um2_per_um3": {"400 to 700 nm": 57, "700 to 1350 nm": 0.72}, "mean_interband_ε2_from_800_to_2500_nm": 1.5}, "measured": ["Measured on Ag (phase not stated): plasma energy 9.01 eV (Drude fit to measurements, epsilon infinity taken as 1).", "Measured on Ag (Fm-3m): plasma energy 9.2 eV (Drude fit with constant interband permittivity).", "Measured on Ag (Fm-3m): plasma energy 9.1 eV (300 K, infrared Drude fit)."], "ground_state": {"method": "r²SCAN", "program": "dft", "energy_above_hull_meV_per_atom": 0, "magnetic_order": "none"}, "notes_on_the_results": {"notes": ["The DFT code found the electrons' ground state again for the spectrum, with its own PAW datasets, at the structure that an earlier build had relaxed. The spectrum's ε₁ includes, at each photon energy, the part from the empty bands above those that are summed, and from the atoms' cores where their datasets allow that.", "With the transitions between bands, the lowest plasmon lies at 3.30 eV, where the mean ε₁ rises through zero and ε₂, with the free electrons' part, is 1.9. By axis, the lowest plasmons are: 6.98 eV across c and 3.20 eV along c.", "Up to 8 eV, the mean ε₂ of the transitions between bands has local peaks of 3.1 at 1.5 eV and 4.5 at 3.8 eV. It is already over 1 at 0.3 eV, the lowest energy that is looked at, so no onset is given. But it falls under 1 higher up. Counting only energies below 5 eV, it stays there longest from 2.22 eV, and that stretch ends at 3.24 eV. It is over 1 at the plasmon, so no clear window, in which it would stay under 1, opens there.", "At 633 nm, depending on the polarisation, it reflects 93% across c and 97% along c, a contrast of 4 points.", "Between 0.5 and 5 eV, a small sphere of it in water absorbs with its most prominent peak at 2.91 eV, where its cross-section for each volume is 310 μm² per μm³ and ε is −3.5 + 0.43i for the polarisation that absorbs most. The sphere's plasmon needs ε₁ near −3.5 and a small ε₂.", "From 3.20 eV to 3.82 eV, ε₁ is negative for one polarisation and positive for another, and that is the widest of several such stretches. But to count as hyperbolic it has to be larger in size than ε₂ in both, and no such range is 0.05 eV wide. Within that stretch it comes nearest at 3.27 eV, where ε is −0.86 + 1.6i across c and 0.83 + 1.5i along c."]}, "run_times": {"this_property": ["r²SCAN single point with independent-particle optics (3 atoms, 1,250 k-points, 18 empty bands, k·p interpolation between 625 of the k-points): 36 s on 16 vCPUs (Intel Xeon)."]}}